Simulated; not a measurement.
{"material": "amorphous SiO₂/largely crystalline HfO₂ with an oxide layer of 75% Sc and 25% Ag", "family": "dipole layers between amorphous silica and largely crystalline hafnia", "design": {"dopant": "Sc", "codopant": "Ag", "share": 25}, "added_cations_1e14_per_cm2": {"Ag": 1.81, "Sc": 5.44}, "method": "Learned potentials made this structure. NEP89 quenched the two films, and PET-MAD relaxed them, and then, with every mass set to 25 u, melted the middle of the stack at 5000 K, held it at 3200 K for 4.5 ps, cooled it to 1400 K in 9 ps and then to 100 K, and relaxed it. r²SCAN at 500 eV (PAW, Γ point, dipole correction) then relaxed it for up to 12 steps, towards 0.12 eV/Å. Atoms tagged 0 stayed where the potentials put them, and those tagged 2 moved as one body. The undoped stacks' and crystalline oxides' values were calculated beforehand in the DFT code, with the same PAW files. A threshold shift is the vacuum step of a blank, which is the same stack with a layer of HfO₂, less this stack's.", "check_against_measurements": "This method missed its check: for six elements, differences between mean shifts were 0.32 V off, where 0.25 was allowed and predicting no change gives 0.44. That supports a large change's direction, and not its size. The other quantities are unchecked. No measured shift was compared for Ag. Measured with Sc alone, in other stacks: −0.05 V for a whole film of its oxide, with fixed charge taken out (Adachi et al., ECS Transactions 11(4), 157, 2007).", "limits": "There is no silicon channel, gate metal or fixed charge, and the layer was put at the interface by hand. The potentials have no explicit long-range electrostatics. PET-MAD's energies favour large dipoles more than r²SCAN's do, so it probably exaggerates differences between layers. The slab's free faces can set its gap. The melt's height is fixed by an assumed volume for each oxide, which the added thickness mostly repeats.", "note": "This is one small glass. Its step scatters from glass to glass by 0.6 to 1.2 V, depending on the layer, so only the mean of many is a prediction. A state's shares are as the DFT code divides it among the atoms, and another division would give other shares.", "zero_of_the_shifts": "The blank only adds HfO₂ to HfO₂, which should shift nothing, yet its vacuum step lies 0.26 ± 0.05 V from that of the stack with no layer, for an unknown cause. So the zero of these shifts is unsure by about that much, and those from the blank were mostly more negative than the measured ones.", "threshold_shift_of_all_cells_V": {"mean": -0.388, "standard_error": 0.074, "cells": 125, "mean_from_the_stack_with_no_layer": -0.122}, "r2SCAN": {"vacuum_step_hafnia_less_silica_eV": -1.255, "slab_gap_eV": 3.791, "highest_filled_state_shares": {"O": 0.85, "Si": 0.02, "Hf": 0.01, "Sc": 0.02, "Ag": 0.1}, "lowest_empty_state_shares": {"O": 0.45, "Si": 0.06, "Hf": 0.03, "Sc": 0.13, "Ag": 0.32}, "threshold_shift_V": 0.11, "largest_force_left_eV_per_angstrom": 0.133, "dopants": {"Ag": {"effective_coordination_number": 4.58, "oxygen_bond_angstrom": 2.465, "share_of_its_oxygens_on_Si": 1.0, "share_of_its_oxygens_on_Hf": 0.2}, "Sc": {"effective_coordination_number": 4.75, "oxygen_bond_angstrom": 2.079, "share_of_its_oxygens_on_Si": 0.32, "share_of_its_oxygens_on_Hf": 0.68}}, "Si_O_Si_bridges": 43, "oxygens_on_one_Si": 10, "O_O_bonds": 0}, "structure_from_the_learned_potentials": {"cell_angstrom": [10.5, 10.5, 29.0], "elements": "O O O O O O O O O Si O O Si Si O Si Si Si O O O O O O O Si O O O O O Si O O O O O O O O O O Si Si Si O Si O O O Si O O O Si Si O O Si Si Si O Si O Si Si O O Si O Si Si O Hf O O Hf Hf Hf O O Hf Hf O O O O Hf O O O O Hf Hf Hf Hf Hf O O O O Hf Hf O O O Hf O Hf O O O Hf Hf O O Hf O O Hf O Hf O O O Hf Hf O O O O O O Hf O O O O O O O O O O O O Sc O Sc Sc Ag Sc Sc Sc O O O O Ag O O O", "tags": "011011101101010001010010001001110010000111001101111111010001000001001111211122121221111211221111112221122222122211212222221212211111221222121111111111111111111111", "positions_angstrom": [[2.528, 2.356, 8.023], [2.777, 8.823, 14.512], [9.539, 0.831, 10.689], [9.384, 2.866, 5.75], [2.574, 4.804, 11.378], [8.681, 2.152, 13.002], [7.421, 7.784, 12.651], [5.701, 1.542, 8.408], [4.524, 1.914, 10.888], [2.343, 8.548, 9.844], [9.777, 0.232, 6.02], [2.499, 7.877, 11.295], [1.121, 2.605, 8.797], [10.26, 6.969, 13.425], [4.651, 5.591, 5.481], [5.046, 5.304, 8.635], [5.757, 1.38, 6.796], [9.983, 9.924, 9.972], [10.267, 6.33, 7.836], [7.824, 10.336, 12.342], [6.161, 8.542, 8.138], [0.676, 4.146, 8.641], [5.014, 6.593, 12.451], [8.3, 8.687, 6.468], [2.06, 7.514, 8.621], [2.782, 2.344, 6.404], [3.447, 0.172, 12.72], [6.246, 7.569, 5.695], [6.214, 5.723, 7.603], [9.232, 8.761, 10.819], [1.126, 9.688, 9.977], [9.519, 4.98, 11.621], [2.756, 3.814, 5.717], [6.211, 10.37, 6.321], [7.13, 1.978, 10.698], [10.495, 1.789, 7.956], [9.468, 9.701, 8.475], [2.093, 6.323, 6.311], [4.251, 1.66, 6.182], [3.796, 9.136, 9.341], [1.442, 2.4, 10.349], [5.831, 8.616, 10.838], [6.706, 8.83, 6.641], [8.045, 3.649, 6.337], [3.974, 9.811, 14.041], [9.792, 8.587, 13.343], [3.29, 5.213, 6.299], [9.142, 5.062, 10.056], [2.539, 2.554, 12.626], [4.823, 6.648, 9.506], [3.939, 1.732, 12.423], [5.551, 3.974, 9.54], [5.242, 8.975, 13.48], [8.228, 4.65, 12.493], [1.117, 7.121, 7.35], [8.285, 1.299, 11.722], [1.428, 1.684, 5.756], [7.371, 4.934, 5.508], [9.78, 4.975, 8.602], [1.697, 3.468, 11.573], [6.162, 5.963, 5.998], [6.855, 2.518, 6.36], [9.676, 9.382, 6.904], [8.59, 4.231, 7.777], [10.389, 1.69, 6.324], [5.173, 8.26, 9.405], [3.717, 4.89, 7.829], [0.492, 8.458, 6.658], [5.829, 7.984, 12.345], [0.192, 3.906, 12.029], [5.743, 2.318, 9.868], [8.539, 8.893, 12.276], [3.624, 9.152, 23.519], [3.687, 9.467, 18.162], [0.108, 0.327, 19.958], [5.154, 5.786, 17.764], [1.875, 2.752, 23.089], [1.876, 8.001, 23.087], [10.373, 4.307, 17.852], [7.127, 6.711, 23.456], [3.575, 5.52, 19.844], [3.624, 5.337, 21.989], [5.375, 8.0, 23.088], [3.621, 0.231, 19.881], [7.154, 8.314, 19.687], [1.871, 5.194, 17.765], [9.826, 3.965, 16.026], [0.129, 0.087, 21.988], [0.216, 5.545, 19.847], [2.551, 7.84, 17.491], [0.123, 3.902, 23.513], [5.374, 9.467, 21.7], [1.813, 1.272, 19.366], [3.779, 4.322, 18.117], [5.468, 7.157, 19.351], [1.89, 6.744, 19.31], [2.204, 7.275, 15.584], [5.483, 8.579, 17.775], [0.126, 6.713, 23.455], [3.626, 1.462, 23.462], [1.876, 4.216, 21.697], [5.189, 1.712, 19.418], [5.51, 1.846, 15.506], [8.878, 9.471, 21.696], [1.877, 1.489, 21.507], [8.878, 6.742, 21.501], [8.875, 2.75, 23.082], [0.126, 9.154, 23.513], [9.072, 1.587, 19.308], [7.122, 3.9, 23.509], [5.372, 1.488, 21.501], [7.126, 1.461, 23.452], [8.817, 7.216, 19.445], [7.096, 9.994, 17.722], [5.375, 6.739, 21.504], [10.124, 6.454, 11.901], [5.374, 2.75, 23.082], [8.875, 4.219, 21.694], [8.881, 1.491, 21.5], [0.125, 5.336, 21.987], [1.878, 6.738, 21.504], [7.126, 0.084, 21.986], [0.193, 8.067, 19.16], [3.625, 3.903, 23.515], [1.319, 6.714, 13.77], [7.124, 5.336, 21.987], [3.625, 0.085, 21.993], [1.851, 10.446, 17.848], [5.732, 3.427, 18.702], [7.124, 5.749, 19.773], [8.471, 8.419, 17.452], [3.306, 2.677, 19.168], [1.878, 9.465, 21.695], [8.877, 8.003, 23.084], [9.089, 0.312, 17.822], [3.625, 6.711, 23.459], [0.126, 1.461, 23.459], [5.373, 4.217, 21.693], [3.658, 8.103, 19.668], [7.126, 9.152, 23.512], [0.252, 7.84, 16.119], [8.568, 3.371, 18.568], [9.031, 5.89, 17.916], [7.11, 0.724, 19.564], [4.405, 3.464, 16.342], [5.049, 0.62, 17.796], [0.018, 9.269, 17.57], [4.266, 0.244, 15.287], [8.806, 6.863, 16.151], [2.979, 6.36, 12.479], [1.236, 9.791, 12.6], [8.574, 3.723, 14.313], [7.154, 4.738, 18.02], [5.375, 5.136, 15.519], [6.962, 0.611, 16.114], [7.09, 5.856, 16.183], [6.728, 3.497, 15.067], [9.302, 6.131, 14.378], [6.166, 4.78, 11.781], [5.047, 2.112, 13.513], [3.662, 6.058, 14.934], [0.451, 2.578, 18.733]]}, "structure_after_r2SCAN": {"cell_angstrom": [10.5, 10.5, 29.0], "elements": "O O O O O O O O O Si O O Si Si O Si Si Si O O O O O O O Si O O O O O Si O O O O O O O O O O Si Si Si O Si O O O Si O O O Si Si O O Si Si Si O Si O Si Si O O Si O Si Si O Hf O O Hf Hf Hf O O Hf Hf O O O O Hf O O O O Hf Hf Hf Hf Hf O O O O Hf Hf O O O Hf O Hf O O O Hf Hf O O Hf O O Hf O Hf O O O Hf Hf O O O O O O Hf O O O O O O O O O O O O Sc O Sc Sc Ag Sc Sc Sc O O O O Ag O O O", "tags": "011011101101010001010010001001110010000111001101111111010001000001001111211122121221111211221111112221122222122211212222221212211111221222121111111111111111111111", "positions_angstrom": [[2.528, 2.356, 8.023], [2.798, 9.02, 14.317], [9.566, 0.864, 10.622], [9.384, 2.866, 5.75], [2.637, 4.805, 11.431], [8.72, 2.237, 12.872], [7.516, 7.842, 12.674], [5.701, 1.542, 8.408], [4.497, 2.013, 10.785], [2.391, 8.557, 9.822], [9.777, 0.232, 6.02], [2.627, 7.908, 11.265], [1.121, 2.605, 8.797], [10.366, 7.064, 13.255], [4.651, 5.591, 5.481], [5.046, 5.304, 8.635], [5.757, 1.38, 6.796], [10.025, 9.948, 9.945], [10.267, 6.33, 7.836], [7.832, 10.401, 12.268], [6.161, 8.542, 8.138], [0.676, 4.146, 8.641], [5.262, 6.46, 12.606], [8.3, 8.687, 6.468], [2.06, 7.514, 8.621], [2.782, 2.344, 6.404], [3.728, 0.26, 12.607], [6.246, 7.569, 5.695], [6.214, 5.723, 7.603], [9.249, 8.796, 10.774], [1.165, 9.696, 9.97], [9.53, 5.055, 11.586], [2.756, 3.814, 5.717], [6.211, 10.37, 6.321], [7.131, 2.014, 10.642], [10.495, 1.789, 7.956], [9.468, 9.701, 8.475], [2.093, 6.323, 6.311], [4.251, 1.66, 6.182], [3.834, 9.152, 9.302], [1.423, 2.439, 10.358], [5.843, 8.529, 10.864], [6.706, 8.83, 6.641], [8.045, 3.649, 6.337], [4.09, 9.899, 13.962], [9.811, 8.663, 13.274], [3.29, 5.213, 6.299], [9.12, 5.042, 10.04], [2.515, 2.52, 12.604], [4.807, 6.642, 9.509], [3.974, 1.842, 12.323], [5.59, 4.005, 9.512], [5.311, 8.927, 13.499], [8.251, 4.814, 12.492], [1.117, 7.121, 7.35], [8.311, 1.35, 11.632], [1.428, 1.684, 5.756], [7.371, 4.934, 5.508], [9.78, 4.975, 8.602], [1.702, 3.505, 11.584], [6.162, 5.963, 5.998], [6.855, 2.518, 6.36], [9.676, 9.382, 6.904], [8.59, 4.231, 7.777], [10.389, 1.69, 6.324], [5.186, 8.241, 9.409], [3.717, 4.89, 7.829], [0.492, 8.458, 6.658], [5.92, 7.93, 12.379], [0.21, 3.998, 12.047], [5.753, 2.372, 9.811], [8.567, 8.974, 12.217], [3.759, 9.807, 22.997], [3.828, 10.172, 17.536], [0.265, 0.96, 19.445], [5.267, 6.458, 17.285], [2.01, 3.406, 22.567], [2.011, 8.655, 22.564], [10.463, 4.885, 17.376], [7.262, 7.366, 22.933], [3.646, 6.159, 19.324], [3.759, 5.991, 21.466], [5.51, 8.654, 22.565], [3.778, 0.894, 19.323], [7.312, 8.948, 19.183], [1.972, 5.973, 17.129], [10.168, 4.052, 15.683], [0.264, 0.741, 21.466], [0.312, 6.205, 19.307], [2.561, 8.59, 17.063], [0.258, 4.557, 22.99], [5.509, 10.121, 21.177], [1.948, 1.935, 18.859], [3.922, 4.982, 17.556], [5.591, 7.812, 18.846], [2.03, 7.456, 18.838], [2.152, 7.458, 15.45], [5.629, 9.25, 17.309], [0.261, 7.367, 22.933], [3.762, 2.117, 22.939], [2.011, 4.87, 21.175], [5.305, 2.418, 18.946], [5.629, 2.203, 15.321], [9.013, 10.125, 21.173], [2.013, 2.144, 20.985], [9.014, 7.396, 20.979], [9.01, 3.404, 22.56], [0.261, 9.808, 22.991], [9.215, 2.224, 18.82], [7.258, 4.555, 22.986], [5.507, 2.142, 20.979], [7.262, 2.115, 22.93], [8.953, 7.772, 18.88], [7.3, 10.536, 17.361], [5.51, 7.393, 20.982], [10.168, 6.534, 11.754], [5.509, 3.405, 22.56], [9.01, 4.874, 21.172], [9.016, 2.145, 20.977], [0.26, 5.99, 21.465], [2.013, 7.392, 20.982], [7.261, 0.739, 21.464], [0.311, 8.712, 18.713], [3.76, 4.558, 22.993], [1.42, 6.909, 13.57], [7.259, 5.99, 21.465], [3.76, 0.74, 21.47], [1.979, 11.167, 17.309], [5.824, 4.134, 18.249], [7.27, 6.378, 19.225], [8.637, 8.999, 17.028], [3.425, 3.35, 18.631], [2.013, 10.119, 21.173], [9.012, 8.657, 22.561], [9.253, 0.917, 17.364], [3.76, 7.365, 22.937], [0.261, 2.116, 22.937], [5.508, 4.872, 21.17], [3.791, 8.774, 19.116], [7.261, 9.806, 22.99], [0.294, 8.29, 15.749], [8.653, 3.983, 18.045], [9.098, 6.455, 17.269], [7.236, 1.367, 19.1], [4.507, 3.988, 15.881], [5.237, 1.395, 17.276], [0.218, 9.862, 17.092], [4.363, 0.38, 15.204], [8.746, 7.551, 15.572], [3.107, 6.396, 12.494], [1.391, 9.829, 12.54], [8.796, 3.81, 14.206], [7.229, 5.34, 17.421], [5.514, 5.568, 14.833], [7.129, 0.953, 15.632], [7.08, 6.473, 15.576], [6.95, 3.809, 15.047], [9.529, 6.222, 14.307], [6.127, 4.275, 12.102], [5.094, 2.434, 13.327], [3.628, 6.306, 14.65], [0.561, 3.292, 18.426]]}, "run_times": ["melt and quench of 2 cells with the learned potential PET-MAD, 64 runs (162 atoms): 1,986 to 4,595 s each on 4 vCPUs (AMD EPYC, Intel Xeon).", "r²SCAN relaxation, 125 runs (162 atoms): 136 to 668 s each on 16 vCPUs (AMD EPYC, Intel Xeon).", "HSE06 single point, 4 runs (162 atoms): 524 to 683 s each on 16 vCPUs (AMD EPYC)."]}